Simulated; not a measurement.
{"formula": "YScAg", "space_group": "I4mm", "property": "electric field gradients and quadrupole couplings", "method": {"name": "r²SCAN", "program": "dft", "known_error": "In our tests on 74 crystals, none a known magnet or with a U, 83 quadrupole couplings lay typically 10% from the measured ones, but small ones can be far off, and in four salts with nearly degenerate d orbitals Fe's Mössbauer splittings were mostly 1.6 to 3 times too large."}, "notes": ["The gradients are for atoms at rest. Vzz is the tensor's principal value of largest size. A coupling is the size of eQVzz/h, for the isotope's tabulated quadrupole moment Q (Stone, IAEA, INDC(NDS)-0833, 2021).", "The gradients are those of the magnetic state, whose order, uneven filling of the orbitals or slight distortion can give a site a gradient or an asymmetry that the structure's symmetry forbids. Where it makes a site's atoms differ, the largest is given. An NQR line leaves out the hyperfine field of that order, which would split it.", "The remaining notes are on the crystal's structure and ground state.", "r²SCAN can give a metal moments that are too large, or that the real one lacks, and can choose the wrong order."], "caution": "Some of these results are doubtful; see the notes after them.", "values": {"sites": {"Y": {"Vzz_1e21_V_per_m2": -1.54, "asymmetry": 0.0}, "Sc": {"Vzz_1e21_V_per_m2": 1.11, "asymmetry": 0.0, "Vzz_axis": "along c", "isotope": "45Sc", "quadrupole_coupling_size_MHz": 5.9, "highest_NQR_line_MHz": 1.26}, "Ag": {"Vzz_1e21_V_per_m2": -4.46, "asymmetry": 0.0}}}, "structure": {"cell": {"a": 3.524, "c": 11.716}, "sites": [["Y", "2a", 0, 0, 0], ["Sc", "2a", 0, 0, 0.3], ["Ag", "2a", 0, 0, 0.6689]], "relaxed_in": "r²SCAN", "starting_structure": "a calculated one from the Alexandria database"}, "ground_state": {"method": "r²SCAN", "program": "dft", "energy_above_hull_meV_per_atom": 58, "magnetic_order": "ferromagnetic", "kind_of_order_is_decided_in_this_method": false}, "notes_on_the_results": {"notes": ["At Y and Ag, a coarser mesh of k-points may change the gradient by up to a quarter, or by 0.04 × 10²¹ V/m² where it is small.", "The remaining notes are on the crystal's structure and ground state.", "The magnetic order is undecided, since the lowest states are too close to rank with confidence."]}, "run_times": {"this_property": ["r²SCAN single point with electric field gradients, 2 runs (3 atoms, spin-polarised): 34 s (6,561 k-points) and 2.0 min (15,552 k-points) on 16 vCPUs (AMD EPYC)."]}}